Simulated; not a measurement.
{"formula": "C5H11MnNO6", "space_group": "Cc", "property": "surface energy and band edges", "of": {"face": "(1 0 0)", "terminations": ["O, with O at 0.11 Å and C at 0.45 Å beneath it as cut", "H, with H at 0.29 Å and O at 0.55 Å beneath it as cut"]}, "method": {"name": "r²SCAN+U+rVV10 (U = 1.7 eV on Mn) on a slab", "program": "dft"}, "notes": ["The slab's two sides differ, so its energy and stress are their means, and any pair of numbers is in the order of the terminations.", "With a U, the d or f electrons at a face may have several states, and no other was sought.", "The slab is bare and stoichiometric. A learned potential (PET-OMat) chose its cut.", "The remaining notes are on the crystal's structure and ground state.", "In our tests on oxides of divalent Mn or Ni, the gap in r²SCAN with a U was mostly too narrow, by up to 1.8 eV.", "r²SCAN+U+rVV10 can choose the wrong magnetic order, or give one to a crystal that really has none."], "caution": "Some of these results are doubtful; see the notes after them.", "structure": {"cell": {"a": 14.338, "b": 8.313, "c": 8.728, "beta": 121.8}, "sites": [["N", "4a", 0.0039, 0.1976, 0.0073], ["H", "4a", 0.0116, 0.3926, 0.8612], ["H", "4a", 0.0631, 0.2072, 0.8339], ["H", "4a", 0.0535, 0.336, 0.5186], ["H", "4a", 0.114, 0.3622, 0.199], ["H", "4a", 0.1129, 0.1676, 0.2863], ["H", "4a", 0.1766, 0.1968, 0.1595], ["H", "4a", 0.2701, 0.0425, 1.0295], ["H", "4a", 0.2964, 0.4369, 0.4468], ["H", "4a", 0.4179, 0.2626, 0.2275], ["H", "4a", 0.4418, 0.2531, 0.5212], ["H", "4a", 0.4914, 0.4265, 0.49], ["Mn", "4a", 0.3025, 0.2514, 0.7679], ["C", "4a", 0.0544, 0.2031, 0.5201], ["C", "4a", 0.1094, 0.2331, 0.1755], ["C", "4a", 0.2655, 0.4752, 0.005], ["C", "4a", 0.3298, 0.0281, 0.514], ["C", "4a", 0.4984, 0.2368, 0.3451], ["O", "4a", 0.1448, 0.1317, 0.6037], ["O", "4a", 0.2515, 0.3331, 0.948], ["O", "4a", 0.2467, 0.4752, 0.622], ["O", "4a", 0.3572, 0.1644, 0.5899], ["O", "4a", 0.3663, 0.03, 0.9237], ["O", "4a", 0.4629, 0.3682, 0.9358]], "relaxed_in": "r²SCAN+U+rVV10 (U = 1.7 eV on Mn)", "starting_structure": "a measured one from the Crystallography Open Database", "slab": {"atoms": 144, "thickness_A": 18.3, "surface_cell": {"a": 8.31, "b": 8.73, "gamma": 90.0}}}, "values": {"mean_surface_energy_J_per_m2": null, "ionisation_energy_eV": null, "electron_affinity_eV": null}, "ground_state": {"method": "r²SCAN+U+rVV10", "program": "dft", "energy_above_hull_meV_per_atom": 120, "magnetic_order": "antiferromagnetic"}, "notes_on_the_results": {"notes": ["As cut, the slab has an electric field inside, from a polar cut or from charge that passes between its sides, and it wasn't relaxed. Another termination of this face needn't have one. Such a field tilts a slab's levels, and makes its energy depend on its thickness. So its figures are unreliable, and none is given as a value.", "The cut breaks 2.8 Mn–O (2.20 Å) bonds per nm², besides 2.8 H···O (1.77 Å) hydrogen bonds, for the two new faces together.", "The remaining notes are on the crystal's structure and ground state.", "In rougher runs, whose k-points may differ, another magnetic order lies only 2.3 meV per Mn above the one that is given, and has a gap in r²SCAN+U+rVV10 that is about 0.4 eV narrower."], "on_the_method": {"known_error": "None applies, since it gives no value."}}, "run_times": {"this_property": ["The learned potential PET-OMat, first guess at the structure, which DFT may not use (48 atoms): 16 s on 4 vCPUs (AMD EPYC).", "The learned potential PET-OMat, screening and relaxations of candidate slabs, 8 runs: from 12 s (at most 96 atoms) to 18 min (at most 200 atoms, 7 faces) on 16 vCPUs, summing to 65 min.", "r²SCAN+U+rVV10 single point, 20 runs (spin-polarised): from 15 s (48 atoms, 36 k-points) to 28 min (144 atoms, 49 k-points, cell with vacuum) on 16 vCPUs (AMD EPYC), summing to 76 min.", "r²SCAN+U+rVV10 single point with band energies (48 atoms, 16 k-points, bands at 1 k-point, spin-polarised): 14 s on 16 vCPUs (AMD EPYC).", "HSE06 single point with band energies (48 atoms, 16 k-points, bands at 3 k-points, spin-polarised): 75 s on 16 vCPUs (AMD EPYC).", "Together these used 38 vCPU-hours.", "These runs were for 9 cuts of its faces together."]}}